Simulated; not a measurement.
{"fragment": "N2", "formula": "N2", "covered_by": "Si*, 18 in the cell, or 16.1 a nm²", "face": "CoSi₂(111)", "about": "Part of a network of reactions for the thermal atomic layer deposition of CoSi2 on itself. The slab was cut from the crystal at rev-vdW-DF2's lattice (a = 5.349 Å), and is 10.7 Å thick, with its lowest 50% of atoms held and Si outermost. In rev-vdW-DF2 it had the lowest surface energy of 18 endings of 9 low-index faces that aren't polar, each in its smallest cell, at chemical potentials midway between those of the film's equilibria with its two neighbouring solids. In rev-vdW-DF2's tests of this slab with Cl, CO and an adatom, a finer k-mesh than the energies' moved an energy of adsorption by up to 0.02 eV (1.6%), a wider cell (where the site was the same) by 0.01 eV (1.2%), and more held layers by 0.09 eV (7.5%), where the percentages are of those energies' mean size.", "method": "Plane-wave PAW DFT in our DFT code. rev-vdW-DF2 made the structures and vibrations, from starts that learned potentials proposed, and r²SCAN+rVV10, optB88-vdW and RPBE are single points on those structures. optB88-vdW is close kin to rev-vdW-DF2, so their agreement shows little. RPBE has no dispersion, so it binds large fragments too weakly, to the slab and to each other. A star marks what is adsorbed. Energies are electronic, with no zero-point energy unless they say so. PET-MAD ran with D3 dispersion. The slab is Co36Si72, with its lowest 54 atoms held, in a cell of 1.12 nm² by 30 Å, with a dipole correction. Its k-mesh is 2×2 shifted for structures and 3×3 shifted for energies, which are extrapolated from a Gaussian smearing of 0.2 eV. Each energy had a search for lower electronic states. rev-vdW-DF2's also tested for a magnet, and the other methods have spin only where it found one. In a bond or a structure the slab's atoms are marked (s) and the layer's (l), and z is from the slab's highest atom under the layer alone. Atoms count as bonded within 1.22 times the sum of their covalent radii plus 0.1 Å, and hollows of different stacking aren't told apart. Wavenumbers are with the slab held still, so by the reduced mass the stretch of a bond to one of its atoms is too low, by up to about half where that atom is much the lighter. The layer is held still too, so the stretch of a heavy atom's bond to one of its light atoms can be several times too low. The layer serves as the surface. Its atoms stay near their places in the lowest arrangement found in which all touch the slab, and none of the slab's moves by over about 1.8 Å. Each energy is taken against that layer alone. Whatever the equation names is added to the whole layer. Whether such a layer would form, or last at a process's temperature, isn't tested here.", "the_layer_alone_in_rev-vdW-DF2": {"copies_by_their_bonds": {"Si to 1 Si": 9, "Si to 1 Co and 3 Si": 9}, "contacts_of_bonding_length_between_copies": {"Si–Si": 27}}, "known_errors": ["Against 9 binding energies of H, O and small molecules on Ru, Rh and Ir, derived from measurements, the mean absolute error was 0.33 eV (29% of the mean size) in rev-vdW-DF2, 0.49 (43%) in r²SCAN+rVV10, 0.33 (29%) in optB88-vdW and 0.29 (25%) in RPBE. In rev-vdW-DF2, all of them were too strong. RPBE's error is mostly that of NH₃ and two alkanes, which it binds too weakly or not at all. In rev-vdW-DF2, 7 differences between them of over 0.2 eV (0.61 on average) were 25% off, and 100% had the right sign. So rev-vdW-DF2 missed our pass mark (0.2 eV and 25%, with differences under 50% off and 85% right in sign). Trends between faces are barely tested. No measured case had a halogen, a precursor or a large ligand, or was on Mo or a compound.", "That check is of clean faces. Among spectators only two values were checked, water's binding among O on Ru and CO's barrier to burning among O on Rh (with 0.44 of a layer, against the measured 0.5), and the mean absolute error was 0.18 eV (20% of the mean size) in rev-vdW-DF2, 0.33 (37%) in r²SCAN+rVV10, 0.18 (21%) in optB88-vdW and 0.27 (30%) in RPBE. These are too few for a pass.", "A lower arrangement may exist. A fragment that is no step's reactant has seldom had such a start.", "Of 161 random states and tops on covered faces, a search twice as long from another seed found one lower by over 0.1 eV for 29 (18%), by 1.12 eV at most, and only a higher one for 25. It found one for 1 of the 2 that had none.", "In 14 random cases with no spin in the narrower cells, VASP's r²SCAN+rVV10 gave the saddles' heights over their two ends within 0.008 eV of this program's on average (1.0% of their mean size), and 0.04 eV at worst."], "search": "The learned potential PET-MAD relaxed 40 starts, and then 16 changes to the lowest. Another learned potential relaxed the lowest again, with more starts. DFT relaxed 5 of the proposed structures.", "reaction": "N2(g) → N2*", "its_energy_eV": {"covered": {"rev-vdW-DF2": -0.08, "r²SCAN+rVV10": -0.09, "optB88-vdW": -0.11, "RPBE": 0.05, "range": "0.16 eV, of values near zero (0.03 eV without RPBE)", "signs": "differ, but only by RPBE's"}, "clean": {"rev-vdW-DF2": -0.09, "r²SCAN+rVV10": -0.1, "optB88-vdW": -0.13, "RPBE": 0.04}}, "rise_from_the_clean_face_eV": {"rev-vdW-DF2": 0.01, "r²SCAN+rVV10": 0.01, "optB88-vdW": 0.02, "RPBE": 0.01, "range": "0.01 eV, of values near zero (0.01 eV without RPBE)", "signs": "too near zero to tell"}, "in_rev-vdW-DF2": {"bonded": "no bond to the slab", "bonded_on_the_clean_face": "no bond to the slab", "bonds_to_the_slab_Å": "none, and the nearest contact is 3.83 Å", "own_bonds_Å": {"N1–N2": 1.1}, "bader_charge_e": -0.03, "bader_charges_e": {"N1": -0.02, "N2": -0.01}, "work_function_eV": {"the_layer_alone": 5.13, "with_it": 5.11}, "wavenumbers_cm-1": "6i 23 24 41 60 2342", "structure_Å": "N1 0.00 0.00 5.91; N2 0.93 -0.54 6.12"}, "run_times": ["a search for a fragment's layers with the learned potential PET-MAD (134 atoms): 4,875 s on 16 vCPUs (AMD EPYC).", "anneals by molecular dynamics, and relaxations with a learned potential, and not DFT (126 atoms): 145 s on one shared H100.", "relaxations with a learned potential, and not DFT, 2 runs (126 to 128 atoms): 2 to 8 s each on one shared H100.", "rev-vdW-DF2 relaxation of a slab in our DFT code, 7 runs (126 to 128 atoms): 55 to 327 s each on 16 vCPUs (AMD EPYC, Intel Xeon).", "rev-vdW-DF2 single point on a slab in our DFT code, with a search for lower electronic states, 4 runs (126 to 128 atoms): 33 to 505 s each on 16 vCPUs (AMD EPYC, Intel Xeon).", "a search for a fragment's poses with the learned potential PET-MAD (128 atoms): 357 s on 16 vCPUs (AMD EPYC).", "r²SCAN+rVV10 single point on a slab in our DFT code, with a search for lower electronic states, 2 runs (126 to 128 atoms): 220 to 366 s each on 16 vCPUs (AMD EPYC).", "optB88-vdW single point on a slab in our DFT code, with a search for lower electronic states, 2 runs (126 to 128 atoms): 64 to 102 s each on 16 vCPUs (AMD EPYC, Intel Xeon).", "RPBE single point on a slab in our DFT code, with a search for lower electronic states, 2 runs (126 to 128 atoms): 48 to 60 s each on 16 vCPUs (AMD EPYC).", "rev-vdW-DF2 force constants of an adsorbate by finite differences in our DFT code (128 atoms): 762 s on 16 vCPUs (Intel Xeon)."]}